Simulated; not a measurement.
{"formula": "AgCrHfS4", "space_group": "Cm", "property": "dielectric response", "method": {"name": "r²SCAN finite displacements for the vibrations and the Born charges, by forces and Berry phases, and PBEsol+U (U = 2.8 eV on Cr) perturbation theory for the electronic permittivity, at 0 K, in its magnetic order", "program": "dft", "known_error": "In our tests on magnetic insulators, nearly all with a U, PBEsol's electronic permittivity on its own structures was typically 17% above the measured one (17 crystals, whose mean errors ran from 5 to 40%), and in CrN, where it stood in as it does here, both permittivities were about 35% above those of one measured film."}, "notes": ["The indices and the reflectance, at normal incidence, hold well below the gap and above the vibrations, and the polarisability is by Clausius and Mossotti's relation. A single permittivity is a mean over directions, and the single index and the reflectance follow from the mean electronic permittivity. The principal indices are listed lowest first, and the birefringence is their spread.", "Tensors have x along a and y in the plane of a and b, and a Born tensor is that of the atom at its site's listed position, with a row for each direction of the field. An element's sites are numbered in the structure's order.", "The listed frequencies are harmonic, at Γ and transverse, with each degenerate set given once. Stability away from Γ wasn't calculated.", "The static permittivity is for a cell that keeps its shape, so it leaves out any part from a piezoelectric strain.", "The values leave out spin–orbit coupling.", "The remaining notes are on the crystal's structure and ground state.", "r²SCAN can choose the wrong magnetic order, or give one to a crystal that really has none."], "caution": "Some of these results are doubtful; see the notes after them.", "structure": {"cell": {"a": 14.418, "b": 3.602, "c": 6.129, "beta": 116.98}, "sites": [["Ag", "2a", 0, 0, 0], ["Cr", "2a", 0.2532, 0, 0.2894], ["Hf", "2a", 0.7467, 0, 0.767], ["S", "2a", 0.135, 0, 0.4822], ["S", "2a", 0.358, 0, 0.0694], ["S", "2a", 0.6464, 0, 0.0186], ["S", "2a", 0.8591, 0, 0.5501]], "relaxed_in": "r²SCAN", "starting_structure": "a calculated one from the Materials Project"}, "values": {"static_permittivity": 23.9, "electronic_permittivity": 10.7, "ionic_permittivity": 13.2, "refractive_index": 3.28, "principal_refractive_indices": [2.95, 3.393, 3.463], "birefringence": 0.513, "reflectance_below_the_gap": 0.283, "electronic_polarisability_Å3_per_formula_unit": 25.9, "static_permittivity_tensor": [[14.4, 0, -5.4], [0, 36.7, 0], [-5.4, 0, 20.7]], "electronic_permittivity_tensor": [[8.96, 0, -0.81], [0, 12.0, 0], [-0.81, 0, 11.3]], "born_charges_e": [{"site": "Ag", "mean": 1.33, "tensor": [[1.5, 0, 0.04], [0, 1.34, 0], [0.18, 0, 1.17]]}, {"site": "Cr", "mean": 2.11, "tensor": [[1.04, 0, -0.51], [0, 3.0, 0], [-0.54, 0, 2.29]]}, {"site": "Hf", "mean": 5.4, "tensor": [[3.48, 0, -1.7], [0, 6.7, 0], [-1.56, 0, 6.03]]}, {"site": "S1", "mean": -2.26, "tensor": [[-1.25, 0, 0.43], [0, -3.07, 0], [0.37, 0, -2.45]]}, {"site": "S2", "mean": -2.5, "tensor": [[-1.84, 0, 0.44], [0, -3.2, 0], [0.59, 0, -2.47]]}, {"site": "S3", "mean": -2.23, "tensor": [[-1.73, 0, 0.63], [0, -2.58, 0], [0.65, 0, -2.37]]}, {"site": "S4", "mean": -1.86, "tensor": [[-1.19, 0, 0.66], [0, -2.19, 0], [0.29, 0, -2.19]]}], "infrared_active_frequencies_cm-1": [25, 58, 88, 96, 117, 139, 207, 223, 235, 257, 263, 276, 280, 283, 293, 313, 333, 357], "permittivity_that_each_adds": [1.47, 0.18, 4.29, 0.13, 1.49, 1.45, 1.69, 0.08, 0.09, 1.03, 0.0, 0.68, 0.13, 0.15, 0.11, 0.06, 0.12, 0.04], "other_optical_frequencies_cm-1": [], "highest_polar_longitudinal_frequency_cm-1": 360}, "ground_state": {"method": "r²SCAN", "program": "dft", "energy_above_hull_meV_per_atom": 27, "magnetic_order": "antiferromagnetic"}, "notes_on_the_results": {"notes": ["Perturbation theory here doesn't take r²SCAN with spin, so the electronic permittivity is PBEsol+U's, on the same structure. HSE06 gave no electronic permittivity. The response to a field didn't converge with the k-points of our usual mesh, and no finer one was run. So PBEsol stood in for HSE06, with a U of 2.8 eV on Cr. In our tests PBEsol+U's value was 8 to 34% above HSE06's in seven magnets, and 81% in one with a narrow gap, so it doesn't compare well with another crystal's in HSE06.", "Of the 13.2 that the ions add to the mean permittivity, 4.29 comes from the vibration at 88 cm⁻¹ (kinetic energy 41% Hf, 31% S and 27% Cr), 1.69 from that at 207 cm⁻¹ (87% S) and 1.49 from that at 117 cm⁻¹ (33% Cr, 27% S, 24% Hf and 16% Ag). The lowest vibration that adds 0.1 or more is at 25 cm⁻¹ (76% Ag and 15% Hf), and adds 1.47. The polar vibrations' mean frequency, weighted by what each adds and taken over inverse squares, is 64 cm⁻¹.", "The lowest optical vibration's kinetic energy is 76% Ag and 15% Hf, and the highest one's 94% S.", "With so narrow a gap the electronic permittivity can be far off.", "For comparison, the crystal was relaxed again and calculated wholly in PBEsol, with a U of 2.8 eV on Cr. Its volume there is 4.5% smaller. Its gap on the k-mesh is then 0.81 eV. That gives a mean electronic permittivity of 11.67 and a static one of 24.7, with the lowest vibration at 36 cm⁻¹. That relaxation, and any run in PBEsol with phonons or Berry phases, count in this record's times, but not in its values.", "A separate calculation in HSE06, on the structure that is given, and free to go on to a finer k-mesh, gave a mean electronic permittivity of 7.73.", "The remaining notes are on the crystal's structure and ground state.", "Another structure of this formula, one from the Materials Project in space group Imma, lies 23 meV per atom below the crystal.", "Without a U, the gap in r²SCAN of a compound with moments on an open d shell can be several times too narrow."]}, "run_times": {"this_property": ["r²SCAN finite-difference Γ-point phonons with their ground state (14 atoms, 108 k-points, spin-polarised): 6.2 min on 16 vCPUs (AMD EPYC).", "r²SCAN single point with Berry-phase polarisation, 29 runs (14 atoms, 10×10×10 k-mesh, spin-polarised): 79 s to 7.1 min each on 16 vCPUs, summing to 1.7 h.", "HSE06 single point (14 atoms, 36 k-points, spin-polarised): 55 s on 16 vCPUs (AMD EPYC).", "HSE06 DFPT permittivity and Born charges with their ground state (14 atoms, 36 k-points, spin-polarised): 40 min on 32 vCPUs (Intel Xeon).", "PBEsol+U single point (14 atoms, 40 k-points, spin-polarised): 17 s on 4 vCPUs (AMD EPYC).", "PBEsol+U single point, 3 runs (14 atoms, spin-polarised): from 11 s (144 k-points) to 22 s (288 k-points) on 16 vCPUs (AMD EPYC), summing to 47 s.", "PBEsol+U single point with band energies, 8 runs (14 atoms, spin-polarised): from 10 s (144 k-points, bands at 17 k-points) to 34 s (180 k-points, bands at 127 k-points) on 16 vCPUs (AMD EPYC), summing to 2.2 min.", "PBEsol+U DFPT permittivity and Born charges with their ground state (14 atoms, 108 k-points, 240-point k-mesh for the density and further k-points of its own for the field's response, spin-polarised): 5.0 min on 16 vCPUs (Intel Xeon).", "PBEsol+U relaxation (14 atoms, 80 k-points, spin-polarised, 7 steps): 20 s on 16 vCPUs (AMD EPYC).", "PBEsol+U DFPT Γ-point phonons, permittivity and Born charges with their ground state (14 atoms, 108 k-points, 240-point k-mesh for the density and further k-points of its own for the field's response, spin-polarised): 5.4 min on 16 vCPUs (AMD EPYC).", "Together these used 54 vCPU-hours."]}}